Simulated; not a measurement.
{"material": "amorphous SiO₂/largely crystalline HfO₂ with an oxide layer of 75% Gd and 25% Ra", "family": "dipole layers between amorphous silica and largely crystalline hafnia", "design": {"dopant": "Gd", "codopant": "Ra", "share": 25}, "added_cations_1e14_per_cm2": {"Gd": 5.44, "Ra": 1.81}, "method": "Learned potentials made this structure. NEP89 quenched the two films, and PET-MAD relaxed them, and then, with every mass set to 25 u, melted the middle of the stack at 5000 K, held it at 3200 K for 4.5 ps, cooled it to 1400 K in 9 ps and then to 100 K, and relaxed it. r²SCAN in VASP at 420 eV (PAW, Γ point, dipole correction) then relaxed it for up to 12 steps, towards 0.12 eV/Å. Atoms tagged 0 stayed where the potentials put them, and those tagged 2 moved as one body. A threshold shift is the vacuum step of a blank, which is the same stack with a layer of HfO₂, less this stack's. The learned potential is poor for open 4f shells, so it melted Y in place of Gd, and only the DFT relaxation tells the two apart. There Gd is trivalent, with its 4f electrons held in the core, so their levels are left out of the gap. Our DFT code has no PAW file of Eu, Gd or Yb with 4f in the core, so VASP calculated these cells. The undoped ones are our DFT code's.", "check_against_measurements": "This method missed its check: for six elements, differences between mean shifts were 0.32 V off, where 0.25 was allowed and predicting no change gives 0.44. That supports a large change's direction, and not its size. The other quantities are unchecked. Measured with Gd alone, in other stacks: about −0.35 V from a cap of unknown dose, though +0.11 V without the gate's silicon overlayer (Caraveo-Frescas et al., Applied Physics Letters, 2012). No measured shift was compared for Ra.", "limits": "There is no silicon channel, gate metal or fixed charge, and the layer was put at the interface by hand. The potentials have no explicit long-range electrostatics. PET-MAD's energies favour large dipoles more than r²SCAN's do, so it probably exaggerates differences between layers. The slab's free faces can set its gap. The melt's height is fixed by an assumed volume for each oxide, which the added thickness mostly repeats.", "note": "This is one small glass. Its step scatters from glass to glass by 0.6 to 1.2 V, depending on the layer, so only the mean of many is a prediction. A state's shares are of its weight inside VASP's PAW spheres, and another division would give other shares.", "zero_of_the_shifts": "The blank only adds HfO₂ to HfO₂, which should shift nothing, yet its vacuum step lies 0.26 ± 0.05 V from that of the stack with no layer, for an unknown cause. So the zero of these shifts is unsure by about that much, and those from the blank were mostly more negative than the measured ones.", "threshold_shift_of_all_cells_V": {"mean": -0.665, "standard_error": 0.073, "cells": 128, "mean_from_the_stack_with_no_layer": -0.4}, "r2SCAN": {"vacuum_step_hafnia_less_silica_eV": -1.01, "slab_gap_eV": 3.908, "highest_filled_state_shares": {"O": 0.95, "Si": 0.0, "Hf": 0.05, "Gd": 0.0, "Ra": 0.0}, "lowest_empty_state_shares": {"O": 0.25, "Si": 0.02, "Hf": 0.21, "Gd": 0.43, "Ra": 0.09}, "threshold_shift_V": -0.634, "largest_force_left_eV_per_angstrom": 0.362, "dopants": {"Gd": {"effective_coordination_number": 5.04, "oxygen_bond_angstrom": 2.278, "share_of_its_oxygens_on_Si": 0.57, "share_of_its_oxygens_on_Hf": 0.38}, "Ra": {"effective_coordination_number": 6.07, "oxygen_bond_angstrom": 2.91, "share_of_its_oxygens_on_Si": 0.62, "share_of_its_oxygens_on_Hf": 0.31}}, "Si_O_Si_bridges": 41, "oxygens_on_one_Si": 14, "O_O_bonds": 0}, "structure_from_the_learned_potentials": {"cell_angstrom": [10.5, 10.5, 29.0], "elements": "O Si Si O O Si Si O O Si O O Si O O O O O Si O O O O O O O O O Si O O Si O O O Si Si O O O Si O O O Si O O Si O O Si Si Si O Si O O O O Si O O Si Si Si O Si Si O O O O O O Hf O Hf Hf O O O O Hf Hf O Hf O O O O O O Hf Hf O O Hf Hf O O Hf O O Hf Hf O O O O Hf Hf O O Hf O O Hf O O O O O Hf O O Hf O Hf O Hf O O O O Hf O O O Hf O O O O Hf Gd O O O Gd O O Gd O Gd Ra O O Gd Ra O O O Gd", "tags": "0111010000010110100011110101010100000000111101111010001110010101110110011122112221212211122212112211221222211112112111221212121112222212112211211111111111111111111", "positions_angstrom": [[0.079, 10.281, 7.462], [8.298, 6.913, 15.115], [7.416, 5.474, 10.586], [1.276, 3.552, 9.647], [1.404, 2.57, 7.258], [6.551, 3.114, 8.946], [5.028, 10.358, 6.826], [2.867, 2.865, 5.148], [10.083, 4.404, 7.481], [9.795, 4.608, 5.87], [2.537, 8.238, 8.23], [8.542, 5.282, 11.685], [1.362, 2.436, 5.636], [8.823, 8.518, 11.472], [6.718, 1.58, 9.533], [9.0, 10.304, 5.302], [7.482, 6.938, 9.841], [5.268, 10.115, 8.405], [1.043, 3.939, 8.057], [8.203, 4.44, 5.519], [8.648, 9.111, 8.844], [5.923, 5.389, 11.28], [5.766, 2.208, 12.653], [0.728, 9.055, 9.875], [4.459, 1.349, 6.522], [0.337, 10.221, 12.25], [0.972, 0.906, 5.246], [4.684, 0.528, 10.879], [0.024, 10.211, 5.824], [3.337, 5.288, 11.641], [4.045, 9.175, 6.293], [4.567, 4.818, 10.61], [6.815, 3.069, 7.302], [0.403, 8.743, 5.303], [2.076, 5.134, 7.663], [9.358, 0.05, 8.514], [3.682, 5.298, 7.885], [0.218, 3.483, 5.109], [10.279, 6.094, 5.42], [7.656, 1.917, 5.183], [4.051, 0.467, 14.701], [1.444, 6.644, 10.076], [8.383, 8.335, 14.321], [1.776, 0.987, 10.402], [0.621, 7.326, 6.043], [4.034, 5.692, 9.374], [2.259, 7.629, 12.499], [5.834, 0.224, 9.784], [6.714, 9.547, 10.492], [2.228, 7.192, 5.832], [0.558, 10.448, 10.66], [4.264, 2.882, 5.994], [7.805, 0.562, 6.048], [8.265, 0.832, 7.593], [4.426, 1.69, 11.996], [5.144, 3.524, 9.701], [7.578, 4.244, 9.5], [6.435, 10.212, 6.043], [4.238, 3.925, 7.251], [2.035, 6.284, 11.59], [4.31, 6.599, 7.131], [2.591, 0.163, 15.41], [3.308, 7.849, 6.841], [1.821, 2.559, 10.837], [1.17, 7.796, 8.938], [9.773, 0.709, 9.931], [7.058, 3.302, 5.731], [7.93, 8.469, 10.149], [3.469, 1.016, 13.22], [5.545, 3.432, 5.114], [0.199, 7.421, 7.627], [3.386, 2.77, 11.292], [9.767, 2.17, 18.328], [7.216, 5.373, 18.186], [4.204, 3.75, 22.365], [0.323, 3.753, 23.839], [5.758, 8.958, 19.654], [3.172, 7.114, 18.271], [5.62, 5.505, 21.882], [3.09, 5.5, 22.077], [2.764, 0.248, 23.888], [6.931, 8.537, 17.914], [6.868, 1.999, 23.465], [0.638, 5.54, 19.786], [8.342, 5.5, 22.077], [6.869, 8.998, 23.465], [4.558, 2.275, 18.176], [1.754, 7.342, 19.802], [6.978, 3.705, 20.108], [8.014, 7.248, 23.889], [5.573, 3.753, 23.837], [5.617, 2.003, 21.88], [3.147, 3.785, 18.696], [1.619, 8.997, 23.467], [4.509, 5.406, 18.171], [9.716, 0.351, 20.169], [1.619, 5.499, 23.468], [4.206, 7.25, 22.366], [9.729, 7.211, 20.236], [4.374, 8.932, 18.073], [1.619, 1.999, 23.465], [0.323, 0.252, 23.838], [4.514, 0.265, 20.113], [9.456, 3.75, 22.365], [9.455, 7.251, 22.365], [0.322, 7.254, 23.841], [0.368, 2.003, 21.882], [9.764, 3.749, 20.31], [6.978, 0.177, 19.59], [8.39, 7.122, 18.611], [5.82, 5.479, 19.776], [3.091, 8.999, 22.077], [9.272, 0.076, 16.463], [0.682, 2.005, 19.773], [8.014, 0.248, 23.888], [4.464, 3.781, 20.261], [8.602, 0.507, 18.369], [7.292, 2.197, 18.023], [2.764, 7.246, 23.89], [3.09, 2.001, 22.076], [6.96, 7.212, 20.058], [8.341, 9.0, 22.077], [10.288, 8.922, 16.478], [2.765, 3.749, 23.891], [0.95, 2.728, 12.189], [9.455, 0.25, 22.364], [9.699, 5.43, 18.391], [8.484, 3.784, 18.776], [5.067, 1.372, 15.486], [4.204, 0.25, 22.364], [5.572, 0.254, 23.838], [0.37, 5.504, 21.883], [8.341, 2.001, 22.075], [5.572, 7.253, 23.841], [0.573, 9.009, 19.763], [0.369, 9.003, 21.881], [1.475, 8.844, 17.659], [9.067, 7.285, 16.554], [6.87, 5.499, 23.467], [5.62, 9.003, 21.882], [4.422, 7.213, 20.061], [1.758, 3.783, 20.156], [8.015, 3.749, 23.89], [5.84, 1.951, 19.709], [5.619, 8.193, 16.215], [1.981, 5.421, 18.164], [9.576, 2.161, 13.968], [6.771, 6.483, 15.434], [2.737, 8.309, 14.512], [1.717, 0.18, 19.736], [1.963, 2.233, 18.121], [0.912, 1.129, 13.788], [4.708, 9.446, 14.532], [10.132, 7.662, 12.891], [6.058, 3.688, 15.928], [0.635, 8.726, 14.67], [9.478, 8.988, 18.476], [3.164, 0.387, 18.099], [7.709, 0.336, 13.162], [9.235, 5.86, 14.326], [3.618, 7.231, 16.177], [0.764, 5.662, 12.394], [9.796, 4.158, 12.954]]}, "structure_after_r2SCAN": {"cell_angstrom": [10.5, 10.5, 29.0], "elements": "O Si Si O O Si Si O O Si O O Si O O O O O Si O O O O O O O O O Si O O Si O O O Si Si O O O Si O O O Si O O Si O O Si Si Si O Si O O O O Si O O Si Si Si O Si Si O O O O O O Hf O Hf Hf O O O O Hf Hf O Hf O O O O O O Hf Hf O O Hf Hf O O Hf O O Hf Hf O O O O Hf Hf O O Hf O O Hf O O O O O Hf O O Hf O Hf O Hf O O O O Hf O O O Hf O O O O Hf Gd O O O Gd O O Gd O Gd Ra O O Gd Ra O O O Gd", "tags": "0111010000010110100011110101010100000000111101111010001110010101110110011122112221212211122212112211221222211112112111221212121112222212112211211111111111111111111", "positions_angstrom": [[0.079, 10.281, 7.462], [8.265, 6.667, 14.902], [7.438, 5.564, 10.47], [1.235, 3.493, 9.644], [1.404, 2.57, 7.258], [6.565, 3.118, 8.94], [5.028, 10.358, 6.826], [2.867, 2.865, 5.148], [10.083, 4.404, 7.481], [9.795, 4.608, 5.87], [2.537, 8.238, 8.23], [8.663, 5.568, 11.484], [1.362, 2.436, 5.636], [8.752, 8.529, 11.331], [6.724, 1.587, 9.515], [9.0, 10.304, 5.302], [7.364, 6.976, 9.65], [5.268, 10.115, 8.405], [1.043, 3.939, 8.057], [8.203, 4.44, 5.519], [8.617, 9.111, 8.74], [5.993, 5.417, 11.25], [5.63, 2.289, 12.786], [0.694, 8.972, 9.896], [4.459, 1.349, 6.522], [0.259, 10.163, 12.254], [0.972, 0.906, 5.246], [4.739, 0.572, 10.927], [0.024, 10.211, 5.824], [3.398, 5.231, 11.612], [4.045, 9.175, 6.293], [4.631, 4.836, 10.593], [6.815, 3.069, 7.302], [0.403, 8.743, 5.303], [2.076, 5.134, 7.663], [9.358, 0.05, 8.514], [3.682, 5.298, 7.885], [0.218, 3.483, 5.109], [10.279, 6.094, 5.42], [7.656, 1.917, 5.183], [3.903, 0.21, 14.537], [1.405, 6.512, 9.97], [8.179, 8.066, 14.071], [1.748, 0.897, 10.359], [0.621, 7.326, 6.043], [4.076, 5.7, 9.358], [2.185, 7.551, 12.246], [5.815, 0.252, 9.776], [6.676, 9.543, 10.427], [2.228, 7.192, 5.832], [0.53, 10.375, 10.682], [4.264, 2.882, 5.994], [7.805, 0.562, 6.048], [8.265, 0.832, 7.593], [4.357, 1.713, 12.039], [5.166, 3.523, 9.716], [7.605, 4.24, 9.498], [6.435, 10.212, 6.043], [4.238, 3.925, 7.251], [2.031, 6.137, 11.473], [4.31, 6.599, 7.131], [2.448, -0.182, 15.218], [3.308, 7.849, 6.841], [1.773, 2.462, 10.829], [1.171, 7.757, 8.929], [9.756, 0.666, 9.944], [7.058, 3.302, 5.731], [7.867, 8.477, 10.016], [3.378, 0.971, 13.173], [5.545, 3.432, 5.114], [0.199, 7.421, 7.627], [3.322, 2.725, 11.265], [9.932, 2.066, 17.964], [7.344, 5.278, 17.922], [4.346, 3.64, 22.004], [0.464, 3.642, 23.478], [5.878, 8.846, 19.312], [3.265, 7.0, 18.0], [5.761, 5.394, 21.521], [3.232, 5.389, 21.716], [2.906, 0.138, 23.526], [7.02, 8.388, 17.594], [7.009, 1.889, 23.104], [0.753, 5.412, 19.446], [8.483, 5.39, 21.716], [7.01, 8.888, 23.104], [4.731, 2.242, 17.895], [1.878, 7.21, 19.55], [7.117, 3.572, 19.759], [8.155, 7.138, 23.528], [5.715, 3.642, 23.476], [5.758, 1.892, 21.518], [3.287, 3.709, 18.397], [1.761, 8.887, 23.106], [4.613, 5.316, 17.883], [9.848, 0.265, 19.812], [1.76, 5.388, 23.106], [4.347, 7.14, 22.005], [9.861, 7.097, 19.894], [4.469, 8.776, 17.762], [1.76, 1.889, 23.104], [0.464, 0.142, 23.477], [4.68, 0.163, 19.766], [9.597, 3.64, 22.004], [9.596, 7.141, 22.004], [0.464, 7.144, 23.48], [0.509, 1.893, 21.52], [9.89, 3.632, 19.948], [7.126, 0.052, 19.197], [8.481, 6.999, 18.328], [5.943, 5.366, 19.44], [3.233, 8.888, 21.716], [9.583, -0.022, 16.089], [0.83, 1.889, 19.407], [8.156, 0.138, 23.527], [4.601, 3.696, 19.941], [8.77, 0.41, 18.015], [7.456, 2.059, 17.674], [2.905, 7.136, 23.528], [3.232, 1.891, 21.715], [7.076, 7.115, 19.761], [8.482, 8.89, 21.716], [10.392, 8.7, 16.238], [2.906, 3.639, 23.53], [0.876, 2.556, 12.172], [9.596, 0.14, 22.003], [9.821, 5.322, 18.054], [8.608, 3.674, 18.42], [4.797, 0.987, 15.593], [4.345, 0.14, 22.003], [5.714, 0.144, 23.477], [0.511, 5.394, 21.522], [8.482, 1.891, 21.714], [5.714, 7.143, 23.479], [0.712, 8.868, 19.424], [0.51, 8.893, 21.52], [1.548, 8.475, 17.351], [9.078, 7.14, 16.277], [7.011, 5.388, 23.106], [5.761, 8.893, 21.521], [4.555, 7.11, 19.753], [1.885, 3.659, 19.832], [8.156, 3.638, 23.528], [6.015, 1.831, 19.373], [5.693, 7.972, 15.882], [2.09, 5.308, 17.867], [9.264, 2.099, 13.789], [6.782, 6.142, 15.233], [2.692, 8.046, 14.305], [1.812, 0.043, 19.268], [2.118, 2.179, 17.772], [0.6, 1.008, 13.909], [4.644, 9.274, 14.198], [10.029, 7.403, 12.622], [6.035, 3.387, 15.528], [0.537, 8.335, 14.432], [9.569, 8.888, 18.166], [3.407, 0.359, 17.667], [7.565, 0.038, 13.023], [9.251, 5.643, 14.136], [3.7, 7.016, 15.921], [0.829, 5.421, 12.282], [9.671, 3.994, 12.69]]}, "run_times": ["melt and quench of 2 cells with the learned potential PET-MAD, 64 runs (163 atoms): 2,218 to 5,334 s each on 4 vCPUs (AMD EPYC, Intel Xeon).", "r²SCAN relaxation in VASP, 128 runs (163 atoms): 1,166 to 4,806 s each on 16 vCPUs (AMD EPYC, Intel Xeon).", "HSE06 single point in VASP, 4 runs (163 atoms): 1,309 to 2,585 s each on 16 vCPUs (AMD EPYC, Intel Xeon)."]}